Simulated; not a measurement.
{"formula": "C24H28B2CaN16O2", "space_group": "P-1", "property": "relaxed structure and formation energy", "method": {"name": "r²SCAN+rVV10", "program": "dft", "known_error": "On molecular and organic crystals with hydrogen in our tests, none with a Hubbard U, it put 14 formation energies 0.1 eV per atom below their measured enthalpies, and made volumes 5% too small, on average. Its competing phases and elements may have used one too. Put on one zero, their energies agreed within 0.13 meV per atom in nine of ten, but about one magnetic run in fifty ended in another state."}, "notes": ["The hull is built from a list of measured and predicted phases of these elements, in the same method. Most of those were relaxed by a learned potential and then loosely by DFT, which in a few left the potential's cell as it was.", "The formation energy leaves out zero-point energy, which matters with so much hydrogen.", "An organic compound can lie far above the hull and still keep, since its bonds change only over high barriers.", "The groups are judged by their atoms' distances, and leave out bonds to metals.", "A label such as C1 counts that element's sites, in the structure's order.", "Our list of phases has no other structure of this formula, so none was compared.", "The gap in r²SCAN+rVV10 is typically 20 to 30% too narrow, by our tests."], "values": {"formation_energy_eV_per_atom": -0.234, "energy_above_hull_meV_per_atom": 175, "cohesive_energy_eV_per_atom": 5.0, "band_gap_eV": 4.59, "gap_is_direct": false, "least_direct_gap_eV": 4.66, "density_g_per_cm3": 1.43, "volume_Å3_per_atom": 10.11, "magnetic_order": "none", "covalent_groups_of_non_metals_per_formula_unit": {"C12H12BN8": 2, "H2O": 2}, "dimensions_of_bonding": 1, "is_polar": false, "nearest_neighbours_Å": {"O–H": 0.99, "C–H": 1.08, "C–N": 1.32, "B–N": 1.54, "Ca–O": 2.31}, "neighbours": {"Ca": "2 O at 2.31 Å and 4 N (2 at 2.46 and 2 at 2.48 Å) [CaO₂N₄ octahedron, angles 82 to 98°]", "B": "4 N at 1.54 Å", "C1, C2, C3, C4, C7, C8, C10 and C11": "1 H at 1.08 Å, 1 C at 1.37 Å and 1 N at 1.37 to 1.38 Å (C–C–N 107 to 110°)", "C5, C6, C9 and C12": "1 H at 1.08 Å and 2 N at 1.32 to 1.36 Å (N–C–N 112°)", "O": "2 H at 0.99 and 1.00 Å (105° apart) and 1 Ca at 2.31 Å", "N1 and N2": "2 C at 1.32 to 1.38 Å (105° apart) and 1 Ca at 2.46 to 2.48 Å", "N3, N4, N5 and N8": "2 C at 1.35 to 1.38 Å (106° apart) and 1 B at 1.54 Å", "N6 and N7": "2 C at 1.32 to 1.37 Å (105° apart)", "H1, H2, H3, H4, H5, H6, H7, H8, H10, H11, H12 and H14": "1 C at 1.08 Å", "H9 and H13": "1 O at 0.99 to 1.00 Å, facing 1 N at 1.73 to 1.74 Å (O–H···N 173 to 177°)"}, "lowest_mixture_of_other_formulas": [{"formula": "NH3", "space_group": "P2_13", "share_of_atoms": 0.365, "formation_energy_eV_per_atom": -0.365, "structure_is_from": "the Materials Project"}, {"formula": "C3H6N6", "space_group": "P2_1/c", "share_of_atoms": 0.274, "formation_energy_eV_per_atom": -0.23}, {"formula": "C", "share_of_atoms": 0.274}, {"formula": "Ca3(BO3)2", "space_group": "R-3c", "share_of_atoms": 0.05, "formation_energy_eV_per_atom": -3.195, "structure_is_from": "the Materials Project"}, {"formula": "BN", "space_group": "P6_3/mmc", "share_of_atoms": 0.036, "formation_energy_eV_per_atom": -1.409, "structure_is_from": "the Materials Project"}], "energy_above_that_mixture_meV_per_atom": 175}, "structure": {"cell": {"a": 9.203, "b": 9.581, "c": 10.217, "alpha": 94.24, "beta": 107.75, "gamma": 117.26}, "sites": [["Ca", "1a", 0, 0, 0], ["B", "2i", 0.2664, 0.6263, 0.3531], ["C", "2i", 0.0096, 0.1835, 0.3107], ["C", "2i", 0.0502, 0.439, 0.8071], ["C", "2i", 0.0602, 0.3374, 0.3753], ["C", "2i", 0.117, 0.3548, 0.8815], ["C", "2i", 0.1652, 0.7991, 0.2084], ["C", "2i", 0.21, 0.3465, 0.2436], ["C", "2i", 0.2944, 0.2286, 0.6655], ["C", "2i", 0.3212, 0.8466, 0.5574], ["C", "2i", 0.3705, 0.6559, 0.6249], ["C", "2i", 0.3858, 0.8782, 0.7023], ["C", "2i", 0.3976, 0.2597, 0.587], ["C", "2i", 0.4455, 0.7038, 0.1912], ["O", "2i", 0.29, 0.1386, 0.0167], ["N", "2i", 0.0192, 0.7949, 0.1284], ["N", "2i", 0.1047, 0.1902, 0.2281], ["N", "2i", 0.1315, 0.6601, 0.2502], ["N", "2i", 0.1891, 0.4419, 0.3321], ["N", "2i", 0.3102, 0.7028, 0.5078], ["N", "2i", 0.3941, 0.2515, 0.8047], ["N", "2i", 0.4168, 0.7582, 0.7439], ["N", "2i", 0.4355, 0.6976, 0.3206], ["H", "2i", 0.016, 0.3807, 0.4468], ["H", "2i", 0.089, 0.9304, 0.6825], ["H", "2i", 0.1157, 0.5585, 0.7906], ["H", "2i", 0.1564, 0.1928, 0.631], ["H", "2i", 0.2534, 0.3909, 0.9388], ["H", "2i", 0.2807, 0.9115, 0.4868], ["H", "2i", 0.3015, 0.3943, 0.1912], ["H", "2i", 0.2976, 0.9007, 0.2385], ["H", "2i", 0.3255, 0.1809, 0.9387], ["H", "2i", 0.333, 0.6747, 0.0968], ["H", "2i", 0.3666, 0.2538, 0.4753], ["H", "2i", 0.3776, 0.5462, 0.6185], ["H", "2i", 0.4022, 0.1825, 0.1004], ["H", "2i", 0.408, 0.9771, 0.7787]], "relaxed_in": "r²SCAN+rVV10", "before_relaxation": {"source": "a measured one from the Crystallography Open Database", "space_group": "P-1", "cell": {"a": 9.389, "b": 9.682, "c": 10.384, "alpha": 93.39, "beta": 108.36, "gamma": 118.04}, "sites": [["Ca", "1a", 0, 0, 0], ["B", "2i", 0.2667, 0.6269, 0.3494], ["C", "2i", 0.0088, 0.1858, 0.3053], ["C", "2i", 0.0469, 0.4325, 0.803], ["C", "2i", 0.0615, 0.3364, 0.3701], ["C", "2i", 0.1117, 0.3484, 0.8735], ["C", "2i", 0.1666, 0.7999, 0.2061], ["C", "2i", 0.2037, 0.3491, 0.2376], ["C", "2i", 0.2998, 0.2249, 0.6667], ["C", "2i", 0.318, 0.8395, 0.5526], ["C", "2i", 0.3759, 0.6564, 0.6192], ["C", "2i", 0.3832, 0.8701, 0.6944], ["C", "2i", 0.3998, 0.2572, 0.5908], ["C", "2i", 0.4442, 0.7074, 0.1902], ["O", "2i", 0.288, 0.1389, 0.0187], ["N", "2i", 0.0236, 0.7996, 0.1315], ["N", "2i", 0.099, 0.193, 0.2208], ["N", "2i", 0.1336, 0.6619, 0.2486], ["N", "2i", 0.1882, 0.4426, 0.3271], ["N", "2i", 0.3116, 0.7002, 0.5026], ["N", "2i", 0.3974, 0.2462, 0.8056], ["N", "2i", 0.4203, 0.7545, 0.7371], ["N", "2i", 0.434, 0.6994, 0.3174], ["H", "2i", 0.026, 0.375, 0.435], ["H", "2i", 0.075, 0.913, 0.689], ["H", "2i", 0.102, 0.537, 0.785], ["H", "2i", 0.178, 0.192, 0.634], ["H", "2i", 0.231, 0.378, 0.92], ["H", "2i", 0.28, 0.895, 0.491], ["H", "2i", 0.285, 0.393, 0.191], ["H", "2i", 0.285, 0.885, 0.23], ["H", "2i", 0.318, 0.174, 0.949], ["H", "2i", 0.348, 0.685, 0.11], ["H", "2i", 0.374, 0.253, 0.494], ["H", "2i", 0.385, 0.561, 0.6144], ["H", "2i", 0.388, 0.177, 0.094], ["H", "2i", 0.402, 0.954, 0.76]]}}, "measured": ["Measured at 150 K: a = 9.389 Å, b = 9.682 Å, c = 10.384 Å, α = 93.39°, β = 108.36° and γ = 118.04° (Inorganic Chemistry, 2003; COD 4313561). The relaxed volume is 3.7% smaller. In the measured cell, the relaxed fractional coordinates put every atom but H within 0.10 Å of its measured place, and every H within 0.26 Å. A measured place of H is often rough, above all where it was found with X-rays, which hardly see H and put it too near the atom that it is bonded to."], "notes_on_the_results": {"notes": ["DFT reaches this structure both by itself and after a learned potential has taken the relaxation's first steps. No distortion of lower symmetry was looked for, except any that an order of spins or orbitals brings, so the crystal may be unstable against one.", "The strongest bonds, judged by their lengths, form chains, and the shortest contact between those is N–H at 1.73 Å. Between atoms other than H it is O–N at 2.72 Å.", "The formation energy is relative to fcc Ca, α-rhombohedral B, graphite, O₂ molecules, N₂ molecules and H₂ molecules.", "No moments survive from a start with parallel spins.", "The band gap is indirect, from the zone-boundary point k = (0, 0.5, 0) to the zone-boundary point k = (0.5, −0.5, 0). The least direct gap lies at a point near k = (0.14, −0.54, 0.18). Here k is in the reciprocal axes of the conventional cell."]}, "run_times": {"relaxation_and_ground_state": ["The learned potential PET-MAD, first guess at the structure, which DFT may not use (73 atoms): 37 s on 4 vCPUs (Intel Xeon).", "r²SCAN+rVV10 single point, 2 runs (73 atoms, 12 k-points, spin-polarised): 20 to 21 s each on 16 vCPUs (AMD EPYC).", "r²SCAN+rVV10 relaxation, 3 runs (73 atoms): from 35 s (60 k-points, 2 steps) to 46 s (12 k-points, 12 steps) on 16 vCPUs (AMD EPYC), summing to 2.0 min.", "r²SCAN+rVV10 single point with band energies, 3 runs (73 atoms, 18 k-points): from 15 s (bands at 15 k-points) to 30 s (bands at 70 k-points) on 16 vCPUs (AMD EPYC), summing to 70 s.", "Together these used 65 vCPU-minutes."]}}